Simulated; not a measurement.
{"formula": "Ba3Sn2P4", "space_group": "C2/c", "property": "effective masses", "method": {"name": "r²SCAN+rVV10 without spin–orbit coupling or phonons, as the bare bands' conductivity masses, averaged over each edge's carriers at 300 K", "program": "The DFT code and BoltzTraP2 26.3.1"}, "notes": ["A carrier's mass is the harmonic mean over directions.", "The distance to the next band is the least at one k-point, among the states within 0.1 eV of the edge.", "Coordinates of k are in the reciprocal axes of the conventional cell."], "caution": "Some of these results are doubtful; see the notes after them.", "structure": {"cell": {"a": 15.941, "b": 8.82, "c": 8.134, "beta": 91.07}, "sites": [["Ba", "4e", 0, 0.0179, 0.25], ["Ba", "8f", 0.1284, 0.4047, 0.8824], ["Sn", "8f", 0.1827, 0.1434, 0.5131], ["P", "8f", 0.0473, 0.2745, 0.5129], ["P", "8f", 0.2186, 0.0754, 0.8223]], "relaxed_in": "r²SCAN+rVV10", "starting_structure": "a calculated one from the Alexandria database"}, "values": {"electron_mass_mₑ": 0.24, "electron_masses_by_direction_mₑ": {"along b": 0.12, "at 8° from c": 0.31, "at 8° from the normal to the bc plane": 1.1}, "electron_density_of_states_mass_mₑ": 0.47, "effective_density_of_conduction_states_at_300_K_per_cm3": 8e+18, "conduction_bottom_at": "near k = (0.8, 0, −0.12)", "distance_to_the_next_conduction_band_eV": 1.27, "hole_mass_mₑ": 0.34, "hole_masses_by_direction_mₑ": {"along b": 0.14, "at 28° from c": 0.85, "at 2° from [101]": 2.2}, "hole_density_of_states_mass_mₑ": 0.61, "effective_density_of_valence_states_at_300_K_per_cm3": 1.2e+19, "valence_top_at": "zone-boundary point k = (1, 0, 0)", "distance_to_the_next_valence_band_eV": 0.28}, "ground_state": {"method": "r²SCAN+rVV10", "program": "dft", "energy_above_hull_meV_per_atom": 98, "magnetic_order": "none"}, "notes_on_the_results": {"notes": ["The gap of these bands, 0.15 eV, is well under HSE06's with spin–orbit coupling, 0.44, so a light band's mass is probably too light.", "The remaining notes are on the crystal's structure and ground state.", "The crystal lies 98 meV per atom above another structure of this formula, a measured one (COD 2101314) in space group P2_1/c.", "In r²SCAN+rVV10, a gap as narrow as this crystal's is often half the real one, or less."], "on_the_method": {"known_error": "These bands' gap is far from HSE06's, which our tests don't cover, and a light band's mass can then be off by a factor of two or more."}}, "run_times": {"this_property": ["r²SCAN+rVV10 single point with band energies, 7 runs (18 atoms, 48 k-points): from 10 s (bands at 1 k-point) to 53 s (bands at 320 k-points) on 16 vCPUs (Intel Xeon), summing to 3.5 min.", "BoltzTraP2, band interpolation and Boltzmann transport (18 atoms, 4 bands, 687 irreducible k-points): 17 s on 4 vCPUs (AMD EPYC).", "Together these used 58 vCPU-minutes."]}}